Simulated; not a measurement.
{"formula": "WTe2", "space_group": "P-6m2", "property": "Seebeck coefficient against doping and temperature", "of": {"carriers": "holes"}, "method": {"name": "Boltzmann equation at a constant relaxation time, on HSE06's bands with spin–orbit coupling, as our own script fitted them to its levels and r²SCAN's", "program": "The DFT code and BoltzTraP2 26.3.1", "known_error": "In our tests on 16 doped crystals with gaps under 1 eV in r²SCAN, it missed 66 measured coefficients by 20 μV/K in the median, and nine in ten by under 70. Our checks add no k-points between the lines that a note describes, so a value can occasionally be off by several times what they show, above all where many bands cross near an edge, as in a supercell."}, "notes": ["Each mass is that of one parabolic band with as many holes and the same conductivity or Seebeck coefficient. Those are of the holes alone, and count the undoped crystal's own among them.", "While one sign of carrier conducts, the coefficient depends on how the relaxation time changes with energy, and not on its length. The second set of values has scattering in proportion to the density of states, which in doped crystals missed measurements by more, nearly always falling short, and sometimes had the wrong sign.", "The highest power factor is sought among the dopings of 10¹⁷ to 10²¹ per cm³ that give the coefficient the carriers' own sign, and leave the Fermi level within 0.5 eV of the gap.", "Doping only moves the Fermi level in the static crystal's bands, which is crude at 10²¹ per cm³. Phonon drag and polarons are left out, and whether the crystal can be so doped or so heated isn't calculated.", "The remaining notes are on the crystal's structure and ground state.", "Without spin–orbit coupling, a narrow gap in r²SCAN+rVV10 of a compound of Sb, Te, Hg or Tl can be too wide as well as too narrow.", "With spin–orbit coupling a gap in r²SCAN+rVV10 is usually too narrow, so it needn't be nearer the real one than the gap without."], "caution": "Some of these results are doubtful; see the notes after them.", "values": {"net_doping_per_cm3": [1e+18, 1e+19, 1e+20, 1e+21], "seebeck_coefficient_microvolt_per_K": {"300 K": [458, 265, 95, 24], "600 K": [543, 346, 158, 48], "900 K": [442, 396, 208, 75]}, "seebeck_coefficient_with_scattering_by_density_of_states_microvolt_per_K": {"300 K": [393, 204, 66, 4], "600 K": [488, 292, 111, -5], "900 K": [487, 339, 149, 1]}, "seebeck_coefficient_by_axis_microvolt_per_K": {"a": {"300 K": [460, 267, 95, 23], "600 K": [544, 346, 158, 47], "900 K": [456, 397, 208, 74]}, "c": {"300 K": [378, 187, null, null], "600 K": [479, 285, null, null], "900 K": [-214, 367, null, null]}}, "conductivity_over_relaxation_time_1e18_per_ohm_m_s": {"300 K": [0.063, 0.62, 5.6, 26], "600 K": [0.054, 0.53, 4.8, 25], "900 K": [0.054, 0.44, 4.1, 24]}, "conductivity_over_relaxation_time_by_axis_1e18_per_ohm_m_s": {"a": {"300 K": [0.092, 0.91, 8.4, 39], "600 K": [0.079, 0.79, 7.2, 37], "900 K": [0.08, 0.65, 6.0, 35]}, "c": {"300 K": [0.0043, 0.037, null, null], "600 K": [0.002, 0.019, null, null], "900 K": [0.0033, 0.014, null, null]}}, "undoped_seebeck_coefficient_microvolt_per_K": {"600 K": -80, "900 K": -88}, "undoped_seebeck_coefficient_with_scattering_by_density_of_states_microvolt_per_K": {"600 K": 420, "900 K": 304}, "undoped_seebeck_coefficient_by_axis_microvolt_per_K": {"a": {"600 K": -22, "900 K": -48}, "c": {"600 K": -883, "900 K": -683}}, "undoped_conductivity_over_relaxation_time_1e18_per_ohm_m_s": {"600 K": 0.00077, "900 K": 0.032}, "undoped_conductivity_over_relaxation_time_by_axis_1e18_per_ohm_m_s": {"a": {"600 K": 0.0011, "900 K": 0.045}, "c": {"600 K": 0.00016, "900 K": 0.0061}}, "undoped_carriers_of_each_sign_per_cm3": {"600 K": 7100000000000000.0, "900 K": 3.5e+17}, "fermi_level_below_the_valence_band_top_eV": {"300 K": [-0.07, 0.0, 0.09, 0.35], "600 K": [-0.2, -0.08, 0.07, 0.34], "900 K": [-0.35, -0.18, 0.02, 0.32]}, "conductivity_mass_in_electron_masses": {"300 K": [0.45, 0.45, 0.5, 1.1], "600 K": [0.53, 0.53, 0.58, 1.1], "900 K": [0.64, 0.64, 0.7, 1.2]}, "seebeck_mass_in_electron_masses": {"300 K": [0.76, 0.77, 0.73, 0.79], "600 K": [0.73, 0.73, 0.71, 0.81], "900 K": [0.74, 0.74, 0.74, 0.87]}, "highest_power_factor_over_relaxation_time_1e10_W_per_m_K2_s": {"300 K": 6.1, "600 K": 12, "900 K": 18}, "doping_at_that_power_factor_per_cm3": {"300 K": 4e+19, "600 K": 9e+19, "900 K": 2e+20}, "seebeck_coefficient_at_that_power_factor_microvolt_per_K": {"300 K": 153, "600 K": 167, "900 K": 165}, "gap_of_these_bands_eV": 0.97}, "structure": {"cell": {"a": 3.538, "c": 22.061}, "sites": [["W", "1a", 0, 0, 0], ["W", "2h", "1/3", "2/3", 0.3222], ["Te", "2g", 0, 0, 0.2406], ["Te", "2g", 0, 0, 0.4038], ["Te", "2h", "1/3", "2/3", 0.0816]], "relaxed_in": "r²SCAN+rVV10", "starting_structure": "a calculated one from the Alexandria database"}, "ground_state": {"method": "r²SCAN+rVV10", "program": "dft", "energy_above_hull_meV_per_atom": 42, "magnetic_order": "none"}, "notes_on_the_results": {"notes": ["The bands are r²SCAN's, corrected by a fit to HSE06's own levels at 35 k-points. Near the edges the fit misses a point that is left out of it by about 7 meV, on average.", "The bands have a gap of 0.97 eV. HSE06 was made self-consistent on a thin k-mesh, which can widen a narrow gap by about 0.05 eV.", "The sums count the calculated bands' states within 1.2 eV of the band edges, with BoltzTraP2's limit on the Fermi function's argument (fd._FD_XMAX) set to 60. For the second set, our script finds the mean squared velocity at each energy in bins of 0.005 meV, on up to eight randomly shifted k-meshes.", "BoltzTraP2 interpolated the bands from 380 k-points that symmetry leaves distinct, and misses further points near the edges by about 3 meV. The crystal's lattice planes lie up to 22.1 Å apart, so each k-point near a band edge was put on a line of 16 across the zone, at right angles to those planes. As a check, the sums were repeated with lines of half as many, and with a Fourier series that is smoother from one line to the next, each time with other random shifts. That changes the given tables of Seebeck coefficients and conductivities by 5% or less, with a coefficient's size taken as at least 86 μV/K and at most 500. Any that it changes by over 5%, or doesn't give, is null, as is an axis's coefficient wherever its conductivity is. So is any mass or power factor that rests on one, or itself changes by over 10%, or whose best doping isn't settled. The values along an axis are null wherever it conducts under 2% as well as the best, since the fit's errors of a few meV can exceed the bands' own dispersion along it.", "The undoped crystal's own electrons and holes change the coefficient by 10 μV/K or more up to 10¹⁸ per cm³ at 900 K, and the second set's often at heavier doping and lower temperature too. Those values hang on the gap, and on giving electrons and holes the same relaxation time.", "The undoped values hang on the gap, and the coefficient above all on the assumption that electrons and holes have the same relaxation time. At 600 and 900 K the two sets disagree even in its sign, so the bands alone don't settle it. At 600 K they hold only for a perfect crystal, since a real one's defects can outnumber so few carriers. At 300 K so few carriers cross the gap that they aren't given.", "The values without an axis are for grains of all orientations side by side. It can conduct under 5% as well along c as it does at best, so the coefficient there is of little use, and a few carriers of the other sign can set it.", "The remaining notes are on the crystal's structure and ground state.", "The crystal lies 42 meV per atom above another structure of this formula, one from the Materials Project in space group Pmn2_1."]}, "run_times": {"this_property": ["r²SCAN single point, 2 runs (9 atoms): 8 s (49 k-points) and 22 s (242 k-points) on 4 vCPUs (AMD EPYC).", "r²SCAN single point with band energies, 3 runs (9 atoms, 49 k-points): from 12 s (bands at 14 k-points) to 23 s (bands at 39 k-points) on 4 vCPUs (AMD EPYC), summing to 49 s.", "r²SCAN+SOC single point with band energies, 4 runs (9 atoms, 49 k-points): from 10 s (bands at 32 k-points) to 48 s (bands at 81 k-points) on 16 vCPUs, summing to 99 s.", "r²SCAN+SOC single point with band energies (9 atoms, 49 k-points, bands at 5 k-points): 23 s on 4 vCPUs (Intel Xeon).", "Gaussian-process model of a hybrid's correction to the bands, 3 runs: 1 to 3 s each on 4 vCPUs (Intel Xeon), summing to 5 s.", "HSE06+SOC single point with band energies, 3 runs (9 atoms, 25 k-points, light settings): from 79 s (bands at 9 k-points) to 7.4 min (bands at 12 k-points) on 16 vCPUs, summing to 11 min.", "r²SCAN+SOC single point with band energies, 3 runs (9 atoms, 49 k-points, bands at 84 k-points): 61 to 72 s each on 16 vCPUs (Intel Xeon), summing to 3.4 min.", "BoltzTraP2, band interpolation and Boltzmann transport, 3 runs (9 atoms, 22 bands): from 17 s (212 irreducible k-points) to 42 s (380 irreducible k-points) on 4 vCPUs (AMD EPYC), summing to 96 s.", "Together these used 4.4 vCPU-hours."]}}